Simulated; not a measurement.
{"formula": "SrAu2Zn3", "space_group": "C2/m", "property": "optical response and colour of a metal", "method": {"name": "r²SCAN", "program": "dft", "known_error": "In our tests on 21 metals, its reflectance near 633 nm missed the measured one by 4 percentage points in the median, but by 19 to 28 in copper, TiN and AuAl₂, and in an earlier test by 38 in VN."}, "notes": ["The spectrum is that of independent particles, without local fields or spin–orbit coupling. The free electrons' damping isn't calculated, but taken as 0.1 eV. The transitions between bands are smeared by 0.1 eV, and their lifetimes, which would smooth peaks and dips, are left out.", "A reflectance is a flat surface's at normal incidence, and the colour is that of its mirror reflection in daylight. They and ε are means over polarisations. The film is free-standing and has that mean ε, and the sunlight is AM1.5G. The sphere is far smaller than the wavelength, and a value for a range is a mean over photon energy.", "r²SCAN puts the filled d bands of Au too high, so any transitions from them begin too low, in a true metal by some tenths of an eV.", "The lowest plasmon is taken as the first energy at which ε₁ rises through zero with an ε₂ under 2, or under 5 if that zero is sharp. The strongest peak of energy loss can lie far higher. Over 8 eV ε₁ often grazes zero, so the plasmon can be many eV wide, and another zero could have counted. Its energy hasn't been tested against measurement."], "caution": "The crystal's structure or ground state is in some doubt; see the notes after the results.", "structure": {"cell": {"a": 15.658, "b": 4.376, "c": 8.026, "beta": 116.08}, "sites": [["Sr", "4i", 0.1505, 0, 0.0799], ["Au", "4i", 0.1823, 0, 0.6583], ["Au", "4i", 0.4822, 0, 0.8176], ["Zn", "4i", 0.0152, 0, 0.3546], ["Zn", "4i", 0.3122, 0, 0.542], ["Zn", "4i", 0.4051, 0, 0.3376]], "relaxed_in": "r²SCAN", "starting_structure": "a calculated one from the Alexandria database"}, "values": {"unscreened_plasma_energy_of_free_electrons_eV": 4.59, "least_unscreened_plasma_energy_over_polarisations_eV": 2.9, "polarisation_of_plasmon_and_onset": "in the direction in which the crystal conducts best", "lowest_plasmon_eV": 10.07, "interband_onset_eV": null, "reflectance_percent": {"450 nm": 71, "550 nm": 70, "633 nm": 72, "650 nm": 73}, "permittivity_at_633_nm": {"ε1": -14, "ε2": 14}, "interband_ε2": {"0.5 eV": 106, "0.75 eV": 81, "1 eV": 46, "1.25 eV": 33, "1.5 eV": 25, "2 eV": 14, "3 eV": 5.5, "5 eV": 4.2}, "plasmonic_quality_−ε1/ε2_at_633_nm": 0.96, "colour_CIELAB": {"L*": 87, "a*": 1, "b*": -1, "C*": 1}, "sunlight_absorbed_by_an_opaque_piece_percent": 26, "daylight_through_a_10_nm_film_percent": 28, "width_of_hyperbolic_range_eV": 0.0, "absorption_of_a_small_sphere_in_water_um2_per_um3": {"400 to 700 nm": 19, "700 to 1350 nm": 3.1}, "mean_interband_ε2_from_800_to_2500_nm": 56}, "ground_state": {"method": "r²SCAN", "program": "dft", "energy_above_hull_meV_per_atom": 41, "magnetic_order": "none"}, "notes_on_the_results": {"notes": ["The free electrons' plasma energy is 4.59 eV (5.6 along b, 4.8 at 3° from a and 2.9 nearly perpendicular to the ab plane). The plasmon is given for light polarised in the direction in which the crystal conducts best. That polarisation's ε₁ first rises through zero at 8.10 eV, but with an ε₂ of 2.2 that is too damped to count as a plasmon. With such a loss a zero counts only if its width is under a fifth of its energy, and this one's width is more than that energy. The lowest zero that is sharp, or has little loss, is the plasmon at 10.07 eV.", "For light polarised in the direction in which the crystal conducts best, the ε₂ of the transitions between bands is already over 1 at 0.3 eV, the lowest energy that is looked at, so no onset is given. A clear window, in which it stays under 1 just above the plasmon, is looked for only where the plasmon lies under 5 eV.", "At 633 nm, by axis, ε is −19 + 11i at 15° from a, −16 + 13i along b and −6.5 + 19i at 41° from c. Depending on the polarisation, the reflectance runs from 61 to 81%, a contrast of 20 points.", "The absorption of a small sphere of it in water has no strong, clear peak between 0.5 and 5 eV, but rises to 95 μm² per μm³ by 5 eV. The sphere's plasmon needs ε₁ near −3.5 and a small ε₂.", "From 1.13 eV to 1.37 eV, ε₁ is negative for one polarisation and positive for another, and that is the widest of several such stretches. But to count as hyperbolic it has to be larger in size than ε₂ in both, and no such range is 0.05 eV wide. Within that stretch it comes nearest at 1.28 eV, where ε is −46 + 31i at 14° from a and 3.4 + 33i at 40° from c.", "The remaining notes are on the crystal's structure and ground state.", "Another structure of this formula, one from Alexandria in space group P6/mmm, lies 9 meV per atom below the crystal."]}, "run_times": {"this_property": ["r²SCAN single point with independent-particle optics (12 atoms, 288 k-points, 167 bands, k·p interpolation between the k-points): 2.3 min on 16 vCPUs (Intel Xeon)."]}}